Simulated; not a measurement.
{"formula": "Y2CoIrSi4", "space_group": "Amm2", "property": "optical response and colour of a metal", "method": {"name": "r²SCAN", "program": "dft", "known_error": "In our tests on 21 metals, its reflectance near 633 nm missed the measured one by 4 percentage points in the median, but by 19 to 28 in copper, TiN and AuAl₂, and in an earlier test by 38 in VN."}, "notes": ["The spectrum is that of independent particles, without local fields or spin–orbit coupling. The free electrons' damping isn't calculated, but taken as 0.1 eV. The transitions between bands are smeared by 0.1 eV, and their lifetimes, which would smooth peaks and dips, are left out.", "A reflectance is a flat surface's at normal incidence, and the colour is that of its mirror reflection in daylight. They and ε are means over polarisations. The film is free-standing and has that mean ε, and the sunlight is AM1.5G. The sphere is far smaller than the wavelength, and a value for a range is a mean over photon energy.", "The lowest plasmon is taken as the first energy at which ε₁ rises through zero with an ε₂ under 2, or under 5 if that zero is sharp. The strongest peak of energy loss can lie far higher. Over 8 eV ε₁ often grazes zero, so the plasmon can be many eV wide, and another zero could have counted. Its energy hasn't been tested against measurement.", "The remaining notes are on the crystal's structure and ground state.", "r²SCAN puts the magnetic metals Cr, Fe and Co too low in energy beside many of their compounds, so one that has been made can seem unstable, most of all where that element is among its competing phases."], "structure": {"cell": {"a": 4.034, "b": 4.074, "c": 16.513}, "sites": [["Y", "2a", 0, 0, 0], ["Y", "2b", 0.5, 0, 0.212], ["Co", "2a", 0, 0, 0.7822], ["Ir", "2b", 0.5, 0, 0.4269], ["Si", "2a", 0, 0, 0.3473], ["Si", "2a", 0, 0, 0.6491], ["Si", "2b", 0.5, 0, 0.5683], ["Si", "2b", 0.5, 0, 0.8475]], "relaxed_in": "r²SCAN", "starting_structure": "a calculated one from the Open Quantum Materials Database"}, "values": {"unscreened_plasma_energy_of_free_electrons_eV": 4.7, "least_unscreened_plasma_energy_over_polarisations_eV": 2.55, "polarisation_of_plasmon_and_onset": "along a", "lowest_plasmon_eV": 17.93, "interband_onset_eV": null, "reflectance_percent": {"450 nm": 43, "550 nm": 45, "633 nm": 50, "650 nm": 51}, "permittivity_at_633_nm": {"ε1": -0.81, "ε2": 14}, "interband_ε2": {"0.5 eV": 72, "0.75 eV": 37, "1 eV": 26, "1.25 eV": 17, "1.5 eV": 15, "2 eV": 13, "3 eV": 11, "5 eV": 9.0}, "plasmonic_quality_−ε1/ε2_at_633_nm": 0.06, "colour_CIELAB": {"L*": 73, "a*": 3, "b*": 4, "C*": 5}, "sunlight_absorbed_by_an_opaque_piece_percent": 43, "daylight_through_a_10_nm_film_percent": 35, "width_of_hyperbolic_range_eV": 0.0, "absorption_of_a_small_sphere_in_water_um2_per_um3": {"400 to 700 nm": 19, "700 to 1350 nm": 7.1}, "mean_interband_ε2_from_800_to_2500_nm": 29}, "ground_state": {"method": "r²SCAN", "program": "dft", "energy_above_hull_meV_per_atom": 22, "magnetic_order": "none"}, "notes_on_the_results": {"notes": ["The free electrons' plasma energy is 4.70 eV (5.9 along a, 5.0 along b and 2.6 along c). The plasmon is given for light polarised along a, where the crystal conducts best. That polarisation's ε₁ first rises through zero at 2.57 eV, but with an ε₂ of 9.9 that is too damped to count as a plasmon. The lowest zero that is sharp, or has little loss, is the plasmon at 17.93 eV.", "For light polarised along a, the ε₂ of the transitions between bands is already over 1 at 0.3 eV, the lowest energy that is looked at, so no onset is given. A clear window, in which it stays under 1 just above the plasmon, is looked for only where the plasmon lies under 5 eV.", "At 633 nm, by axis, ε is −5.7 + 12i along a, −0.90 + 13i along b and 4.1 + 16i along c. Depending on the polarisation, it reflects 57% along a, 48% along b and 46% along c, a contrast of 11 points.", "The absorption of a small sphere of it in water has no strong, clear peak between 0.5 and 5 eV, but rises to 48 μm² per μm³ by 5 eV. The sphere's plasmon needs ε₁ near −3.5 and a small ε₂.", "From 3.76 eV to 6.68 eV, ε₁ is negative for one polarisation and positive for another, and that is the widest of several such stretches. But to count as hyperbolic it has to be larger in size than ε₂ in both, and no such range is 0.05 eV wide. Within that stretch it comes nearest at 4.68 eV, where ε is 0.09 + 8.1i along a, 1.8 + 8.6i along b and −1.6 + 10i along c."]}, "run_times": {"this_property": ["r²SCAN single point with independent-particle optics (8 atoms, 448 k-points, 224-point k-mesh for the optics, 99 bands, k·p interpolation between the k-points): 87 s on 4 vCPUs (AMD EPYC)."]}}